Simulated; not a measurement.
{"formula": "KBiP2S6", "space_group": "P2_1", "property": "refractive index and optical absorption", "method": {"name": "r²SCAN by independent particles, moved to HSE06's gap, without excitons, local fields, phonons or spin–orbit coupling", "program": "dft", "known_error": "In our tests on 54 crystals with direct gaps over 1.2 eV, it missed the refractive index measured below the gap by 3% on average, while Abbe numbers were about a quarter too high, and absorption near the edge was often only half the measured."}, "notes": ["If p, d or f levels of Bi form a band edge, spin–orbit coupling mixes them, which can brighten a weak or forbidden transition, though not one that parity forbids.", "The onsets share the error of HSE06's gap. In our tests on 56 compounds of Tl, Pb or Bi, HSE06 without spin–orbit coupling missed the measured gap by 0.5 eV on average, and was usually too wide.", "Coordinates of k are in the reciprocal axes of the conventional cell.", "The remaining notes are on the crystal's structure and ground state.", "Without spin–orbit coupling, the gap in r²SCAN of a compound of Pb, Bi or Po can be far wider than the real one, as it is in PbTe and Bi₂Te₃.", "With spin–orbit coupling a gap in r²SCAN is usually too narrow, so it needn't be nearer the real one than the gap without."], "caution": "Some of these results are doubtful; see the notes after them.", "values": {"refractive_index_at_long_wavelengths": 2.45, "electronic_permittivity": 6.02, "refractive_index_at_589_nm": 2.63, "refractive_index_at_589_nm_by_polarisation": {"at 22° from a": 2.59, "along b": 2.61, "at 24° from c": 2.68}, "birefringence_at_long_wavelengths": 0.08, "birefringence_at_589_nm": 0.094, "abbe_number": 10, "onset_of_direct_absorption_at_1_per_μm_eV": 3.27, "onset_above_band_gap_eV": 0.19, "onset_of_direct_absorption_at_10_per_μm_eV": 3.44, "direct_absorption_at_589_nm_per_μm": 0, "efficiency_of_an_ideal_solar_cell_0.5_μm_thick_by_direct_absorption_percent": 2.4}, "structure": {"cell": {"a": 6.69, "b": 7.551, "c": 9.942, "beta": 92.17}, "sites": [["K", "2a", 0.1981, 0, 0.0022], ["Bi", "2a", 0.2931, 0.7408, 0.485], ["P", "2a", 0.187, 0.2894, 0.328], ["P", "2a", 0.2977, 0.5121, 0.2013], ["S", "2a", 0.0741, 0.7033, 0.7521], ["S", "2a", 0.0901, 0.7032, 0.2291], ["S", "2a", 0.1549, 0.4026, 0.5152], ["S", "2a", 0.3265, 0.4279, 0.0159], ["S", "2a", 0.407, 0.1005, 0.3288], ["S", "2a", 0.4492, 0.0897, 0.69]], "relaxed_in": "r²SCAN", "starting_structure": "a measured one from the Crystallography Open Database"}, "measured": ["The measured optical gap is 2.3 ± 0.1 eV, at room temperature, by diffuse reflectance, on a powder, taken here to be of the form with space group P2_1 (Nguyen et al., Chemical Science, 2022).", "A measured optical gap includes the effect of vibrations, which usually narrow it, by as much as 1 eV in the widest gaps. The exciton's binding lowers it too, and only some calculations include that. It can lie above a calculated one where the gap is indirect or forbidden, or where it is read from a Tauc plot, which depends on the kind of transition that is assumed."], "ground_state": {"method": "r²SCAN", "program": "dft", "energy_above_hull_meV_per_atom": 0, "magnetic_order": "none"}, "notes_on_the_results": {"notes": ["Every transition is moved up by 0.57 eV, which makes the least direct gap 3.16 eV, as in HSE06. The band gap in HSE06 is 3.07 eV, and without phonons nothing is absorbed between the two.", "The transition across r²SCAN's least direct gap, at the zone-boundary point k = (0.5, 0, 0), is forbidden or nearly so: its Kane energy 2|p|²/m is under 0.01 eV. The first transition at that point whose mean Kane energy is 1 eV or more lies 0.95 eV higher.", "The polarisations' onsets lie close together: their spread, from where one reaches 1 per μm to where all do, is 0.01 eV.", "Up to 10 eV, the mean ε₂, smoothed, has peaks of 9.7 at 4.8 eV and 6.0 at 8.7 eV.", "Sunlight (AM1.5G) offers 1.5 mA/cm² above the band gap of 3.07 eV, of which a film 500 nm thick on a mirror, with no reflection at its front, absorbs 0.9. With only the radiative loss of a perfect absorber with that gap, a film's efficiency would be 2.4%.", "Spin–orbit coupling, which is left out, narrows the least direct gap by 0.64 eV, and may move the onsets by as much. The Abbe number would be lower, with the edge so near to blue light. A solar cell's efficiency could be far from this one."]}, "run_times": {"this_property": ["HSE06 single point with band energies (20 atoms, 24 k-points, bands at 4 k-points): 2.9 min on 32 vCPUs (AMD EPYC).", "r²SCAN single point with independent-particle optics, 2 runs (20 atoms, 36 k-points): 30 s (1 k-point for the optics, 41 empty bands) and 11 min (92 empty bands) on 4 vCPUs (AMD EPYC).", "Together these used 2.3 vCPU-hours."]}}